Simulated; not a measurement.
{"series": "β-Hydride elimination from vinyl in M(vinyl)4, in the gas", "what_changes": "the central atom, M", "about": "These values are gathered from the members' own records, and the series may have further members that aren't given here. A pair of members is compared in the methods that have both. The methods disagree on it if two put it in opposite orders, each by more than any stated margin, and it's otherwise too close to tell if one is within that margin. Signs are counted likewise. A percentage is null where the mean size is within the margin. Agreement between methods doesn't show that they're right.", "quantities": [{"quantity": "the reaction's enthalpy at 298 K, in kJ/mol", "methods_and_checks": ["Single points, in Gaussian bases, on PBE0-D3(BJ) structures, with shared vibrational and spin–orbit terms. CCSD(T) is in a triple-zeta basis, with MP2's correction to quadruple zeta. A member may never have been made. The check that follows covers only the members that are marked as within it. On 16 measured enthalpies of reductive elimination (of H2, CH4, SiH4 or a halogen, mostly from groups 13 and 14), ωB97M-V is off by a mean of 11 kJ/mol (3.7%), and passes the marks that were set beforehand."], "members": [{"member": "Ti(vinyl)4", "ωB97M-V": 162.9, "PBE0-D3(BJ)": 178.8, "r²SCAN-D4": 174.7, "ωB97M(2)": 147.4, "CCSD(T)": 153.1}, {"member": "Zr(vinyl)4", "ωB97M-V": 170.7, "PBE0-D3(BJ)": 186.6, "r²SCAN-D4": 186.3, "ωB97M(2)": 165.6, "CCSD(T)": 166.8}, {"member": "Hf(vinyl)4", "ωB97M-V": 182.6, "PBE0-D3(BJ)": 197.6, "r²SCAN-D4": 195.4, "ωB97M(2)": 176.2, "CCSD(T)": 177.6}, {"member": "V(vinyl)4", "ωB97M-V": 170.4, "PBE0-D3(BJ)": 194.5, "r²SCAN-D4": 184.5, "ωB97M(2)": 152.5, "CCSD(T)": 159.5}, {"member": "Si(vinyl)4", "ωB97M-V": 182.1, "PBE0-D3(BJ)": 201.6, "r²SCAN-D4": 192.2, "ωB97M(2)": 177.7, "CCSD(T)": 175.7}, {"member": "Ge(vinyl)4", "ωB97M-V": 166.5, "PBE0-D3(BJ)": 185.7, "r²SCAN-D4": 175.9, "ωB97M(2)": 164.1, "CCSD(T)": 163.1}, {"member": "Sn(vinyl)4", "ωB97M-V": 157.8, "PBE0-D3(BJ)": 176.5, "r²SCAN-D4": 167.0, "ωB97M(2)": 155.5, "CCSD(T)": 155.3}], "agreement": {"margin": 4.0, "all methods": {"on_each_member's_sign": {"agree": 7, "disagree": 0}, "on_each_pair's_order": {"agree": 13, "disagree": 3, "too_close_to_tell": 5}}, "PBE0-D3(BJ) against ωB97M-V": {"on_each_member's_sign": {"agree": 7, "disagree": 0}, "on_each_pair's_order": {"agree": 14, "disagree": 0, "too_close_to_tell": 7}, "mean_difference": 18.3, "mean_absolute_difference_as_percent_of_the_mean_size": 10.8, "mean_absolute_difference_in_changes_between_members_as_percent_of_their_mean_size": 32.3}, "r²SCAN-D4 against ωB97M-V": {"on_each_member's_sign": {"agree": 7, "disagree": 0}, "on_each_pair's_order": {"agree": 17, "disagree": 0, "too_close_to_tell": 4}, "mean_difference": 11.9, "mean_absolute_difference_as_percent_of_the_mean_size": 7.0, "mean_absolute_difference_in_changes_between_members_as_percent_of_their_mean_size": 26.8}, "ωB97M(2) against ωB97M-V": {"on_each_member's_sign": {"agree": 7, "disagree": 0}, "on_each_pair's_order": {"agree": 14, "disagree": 1, "too_close_to_tell": 6}, "mean_difference": -7.71, "mean_absolute_difference_as_percent_of_the_mean_size": 4.5, "mean_absolute_difference_in_changes_between_members_as_percent_of_their_mean_size": 64.1}, "CCSD(T) against ωB97M-V": {"on_each_member's_sign": {"agree": 7, "disagree": 0}, "on_each_pair's_order": {"agree": 15, "disagree": 0, "too_close_to_tell": 6}, "mean_difference": -5.99, "mean_absolute_difference_as_percent_of_the_mean_size": 3.5, "mean_absolute_difference_in_changes_between_members_as_percent_of_their_mean_size": 34.6}}}, {"quantity": "the saddle point's enthalpy over the separate reactants at 298 K, in kJ/mol", "methods_and_checks": ["Single points, in Gaussian bases, on PBE0-D3(BJ) structures, with shared vibrational and spin–orbit terms. CCSD(T) is in a triple-zeta basis, with MP2's correction to quadruple zeta. A member may never have been made. The check that follows covers only the members that are marked as within it. A check on 9 measured activation energies (of β-hydride elimination from alkyls of B, Al and Ga, and of the decay of SiH4, Si2H6 and GeH4) missed its marks, as only 5 gave a saddle in PBE0. With ωB97M-V added for such saddles, 9 of the same cases give one, and ωB97M-V is off by a mean of 10 kJ/mol (6.3%), and most on Si2H6, whose saddle lies under its products. Its changes between like molecules are 83% off, and too few are clear for a verdict."], "members": [{"member": "Zr(vinyl)4", "note": "PBE0-D3(BJ) gave no saddle here that could be followed down to both sides, so for this barrier the structures and vibrations of the saddle and the reactants are ωB97M-V's. In enthalpy the saddle lies below the separate products, so parting those takes more than this barrier.", "ωB97M-V": 152.9, "PBE0-D3(BJ)": 164.0, "r²SCAN-D4": 160.7, "ωB97M(2)": 152.2, "CCSD(T)": 153.4}, {"member": "Hf(vinyl)4", "note": "PBE0-D3(BJ) gave no saddle here that could be followed down to both sides, so for this barrier the structures and vibrations of the saddle and the reactants are ωB97M-V's. In enthalpy the saddle lies below the separate products, so parting those takes more than this barrier.", "ωB97M-V": 169.5, "PBE0-D3(BJ)": 179.3, "r²SCAN-D4": 174.0, "ωB97M(2)": 167.0, "CCSD(T)": 169.9}, {"member": "Si(vinyl)4", "ωB97M-V": 371.3, "PBE0-D3(BJ)": 370.6, "r²SCAN-D4": 363.3, "ωB97M(2)": 377.0, "CCSD(T)": 378.8}, {"member": "Ge(vinyl)4", "ωB97M-V": 363.6, "PBE0-D3(BJ)": 351.0, "r²SCAN-D4": 334.5, "ωB97M(2)": 370.0, "CCSD(T)": 370.5}, {"member": "Sn(vinyl)4", "ωB97M-V": 335.6, "PBE0-D3(BJ)": 322.6, "r²SCAN-D4": 304.3, "ωB97M(2)": 340.1, "CCSD(T)": 337.4}], "agreement": {"margin": 4.0, "all methods": {"on_each_member's_sign": {"agree": 5, "disagree": 0}, "on_each_pair's_order": {"agree": 10, "disagree": 0}}, "PBE0-D3(BJ) against ωB97M-V": {"on_each_member's_sign": {"agree": 5, "disagree": 0}, "on_each_pair's_order": {"agree": 10, "disagree": 0}, "mean_difference": -1.08, "mean_absolute_difference_as_percent_of_the_mean_size": 3.4, "mean_absolute_difference_in_changes_between_members_as_percent_of_their_mean_size": 11.2}, "r²SCAN-D4 against ωB97M-V": {"on_each_member's_sign": {"agree": 5, "disagree": 0}, "on_each_pair's_order": {"agree": 10, "disagree": 0}, "mean_difference": -11.2, "mean_absolute_difference_as_percent_of_the_mean_size": 5.8, "mean_absolute_difference_in_changes_between_members_as_percent_of_their_mean_size": 17.7}, "ωB97M(2) against ωB97M-V": {"on_each_member's_sign": {"agree": 5, "disagree": 0}, "on_each_pair's_order": {"agree": 10, "disagree": 0}, "mean_difference": 2.68, "mean_absolute_difference_as_percent_of_the_mean_size": 1.4, "mean_absolute_difference_in_changes_between_members_as_percent_of_their_mean_size": 3.8}, "CCSD(T) against ωB97M-V": {"on_each_member's_sign": {"agree": 5, "disagree": 0}, "on_each_pair's_order": {"agree": 10, "disagree": 0}, "mean_difference": 3.42, "mean_absolute_difference_as_percent_of_the_mean_size": 1.2, "mean_absolute_difference_in_changes_between_members_as_percent_of_their_mean_size": 3.3}}}]}